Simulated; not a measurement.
{"step": "Hf(cyclo[CCHCHCHCH])(Cp)* → Hf(Cp)* + cyclo[CCHCHCHCH]*", "abbreviations": {"Cp": "cyclopentadienyl, C5H5"}, "face": "HfSi(210)", "about": "Part of a network of reactions for the thermal atomic layer deposition of HfSi on itself. The slab was cut from the crystal at rev-vdW-DF2's lattice (a = 6.878, b = 3.778, c = 5.234 Å), and is 6.0 Å thick, with its lowest 42% of atoms held and Si outermost. In rev-vdW-DF2 it had the lowest surface energy of 39 endings of 9 low-index faces that aren't polar, each in its smallest cell, at chemical potentials midway between those of the film's equilibria with its two neighbouring solids. In rev-vdW-DF2's tests of this slab with Cl, CO and an adatom, a finer k-mesh than the energies' moved an energy of adsorption by up to 0.004 eV (0.2%), a wider cell (where the site was the same) by 0.009 eV (0.5%), and more held layers by 0.07 eV (4.1%), where the percentages are of those energies' mean size.", "method": "Plane-wave PAW DFT in our DFT code. rev-vdW-DF2 made the structures and vibrations, from starts that learned potentials proposed, and r²SCAN+rVV10, optB88-vdW and RPBE are single points on those structures. optB88-vdW is close kin to rev-vdW-DF2, so their agreement shows little, and RPBE has no dispersion, so it binds large fragments too weakly. A star marks what is adsorbed. Each fragment is alone in its cell on a clean face, where a film that grows is crowded and rough. Energies are electronic, with no zero-point energy unless they say so. The slab is Hf48Si48, with its lowest 40 atoms held, in a cell of 2.14 nm² by 25 Å, with a dipole correction. Its k-mesh is 2×2 shifted for structures and 2×2 shifted for energies, which are extrapolated from a Gaussian smearing of 0.2 eV. Each energy had a search for lower electronic states. rev-vdW-DF2's also tested for a magnet, and the other methods have spin only where it found one. Wavenumbers are with the slab held still, so by the reduced mass the stretch of a bond to one of its atoms is too low, by up to about half where that atom is much the lighter. Reactants and products are each at their lowest found, and apart, from runs that aren't among those timed here. Atoms count as bonded within 1.22 times the sum of their covalent radii plus 0.1 Å, and hollows of different stacking aren't told apart.", "search": "The learned potential PET-MAD began 32 scans, and refined the lowest, which it also tried at 24 other places. Another learned potential climbed from 32 copies of the lowest tops. DFT tried 3 of the lowest paths, and a lower one may exist. Moves between sites and conformers are taken to be faster than the step. One calculator jumped between all these structures, which is the likely cause of any warning on its trajectory's energy.", "known_errors": ["Against 15 barriers of small molecules on Ru, Rh, Ir and NiAl, derived from measurements (three are those of functionals that match molecular beams, one of them RPBE), the mean absolute error was 0.41 eV (46% of the mean size) in rev-vdW-DF2, 0.50 (55%) in r²SCAN+rVV10, 0.35 (39%) in optB88-vdW and 0.16 (18%) in RPBE. On average rev-vdW-DF2 put the 7 from the gas 0.56 eV (77%) too low, the 5 splittings on the surface 0.29 eV (31%) too low and the 3 recombinations 0.28 eV (22%) too high. In rev-vdW-DF2, 29 differences between them of over 0.2 eV (0.87 on average) were 58% off, and 86% had the right sign. So rev-vdW-DF2 missed our pass mark (0.2 eV and 25%, with differences under 50% off and 85% right in sign). RPBE met it. Trends between faces are barely tested. No measured case had a halogen, a precursor or a large ligand, or was on Mo or a silicide.", "In all 26 whole reactions that were checked against tabulated enthalpies (of metal halides, carbonyls and RuO₄), all four methods put the way from the gaseous precursor to the film too far uphill, by a mean 1.6 to 1.9 eV a molecule (47% to 57% of the mean size). Their spread doesn't show this error, and how it's shared among the steps is unknown.", "A random 162 steps were searched again on PET-MAD alone, about three times as hard and from another seed. In rev-vdW-DF2 its top was over 0.1 eV lower (about 14% of a typical barrier) in 24, and that much higher in 11. Only 10 of the lower ones were converged saddles that lead to the products, and those were at most 0.5 eV lower.", "As a test of the program alone, VASP made r²SCAN+rVV10 single points on the same structures for 1099 steps of smaller fragments without spin. Its barriers differed from our DFT code's by a mean 0.004 eV (0.6% of their mean size), and by at most 0.03."], "outcome": "The top is a saddle that was converged on DFT's forces, with a negative curvature along its mode. DFT relaxations from its two sides gave the structures before and after it. Those could stop at 0.05 eV/Å, so either may be a shelf and no true minimum.", "top_above_the_reactants_eV": {"rev-vdW-DF2": 0.94, "r²SCAN+rVV10": 1.05, "optB88-vdW": 0.91, "RPBE": 0.77, "range": "0.28 eV, 31% of their mean size (0.14 eV without RPBE)"}, "reaction_energy_eV": {"rev-vdW-DF2": 0.3, "r²SCAN+rVV10": 0.43, "optB88-vdW": 0.29, "RPBE": 0.13, "range": "0.30 eV, 104% of their mean size (0.14 eV without RPBE)", "signs": "agree"}, "rates": {"about": "By transition-state theory, at kT/h over the highest in free energy of the top and the two sides, with no tunnelling, diffusion or count of equivalent paths. Where two fragments meet, a constant is per site, and is to be multiplied by both coverages. The adsorbate's atoms vibrate harmonically on a rigid slab, with imaginary modes and those under 50 cm⁻¹ raised to that, which understates the entropy of what is loosely bound.", "°C": [200, 300, 400], "forward": {"rev-vdW-DF2_zero_point_change_to_the_top_eV": 0.0, "rev-vdW-DF2_prefactor_over_the_top_at_300_°C_per_s": "5.6e+12", "log10_rate_constant_per_s": {"rev-vdW-DF2": [2.8, 4.5, 5.7], "r²SCAN+rVV10": [1.5, 3.5, 4.9], "optB88-vdW": [3.0, 4.7, 5.9], "RPBE": [4.5, 5.9, 6.9], "range": [3.0, 2.4, 2.0], "range_without_RPBE": [1.5, 1.2, 1.0]}}, "backward": {"rev-vdW-DF2_zero_point_change_to_the_top_eV": -0.03, "rev-vdW-DF2_prefactor_over_the_top_at_300_°C_per_s": "4.6e+12", "log10_rate_constant_per_s": {"rev-vdW-DF2": [6.2, 7.3, 8.1], "r²SCAN+rVV10": [6.3, 7.4, 8.2], "optB88-vdW": [6.3, 7.4, 8.2], "RPBE": [6.1, 7.2, 8.1], "range": [0.2, 0.2, 0.1], "range_without_RPBE": [0.1, 0.1, 0.1]}}}, "in_rev-vdW-DF2": {"apart": {"Hf(cyclo[CCHCHCHCH])(Cp)*": "Hf to 3 Hf and 2 Si; C to 1 Hf (×3); H to 1 Hf; C to 2 Hf and 1 Si", "Hf(Cp)*": "Hf to 4 Hf and 2 Si; C to 1 Hf", "cyclo[CCHCHCHCH]*": "C to 1 Hf and 1 Si; C to 1 Hf (×3); C to 2 Hf"}, "along_the_path": {"before": {"eV_against_the_top_on_the_structures_mesh": -0.17, "parting_Hf1–C13_Å": 2.56, "bonded": "Hf to 2 Hf and 2 Si; C to 1 Hf and 1 Si; C to 2 Hf; H to 1 Hf; C to 1 Hf (×3)"}, "top": {"eV_against_the_top_on_the_structures_mesh": 0.0, "parting_Hf1–C13_Å": 2.87, "bonded": "Hf to 2 Hf and 2 Si; C to 1 Hf and 1 Si; C to 2 Hf; H to 1 Hf; C to 1 Hf (×3)"}, "after": {"eV_against_the_top_on_the_structures_mesh": -0.66, "parting_Hf1–C13_Å": 3.99, "bonded": "Hf to 4 Hf and 2 Si; C to 1 Hf and 1 Si; C to 1 Hf (×4)"}}, "at_the_top": {"bonds_to_the_slab_Å": {"Hf1–Si(s)": [2.78, 2.98], "Hf1–Hf(s)": [2.93, 3.02], "C12–Si(s)": [1.89], "C12–Hf(s)": [2.41], "C13–Hf(s)": [2.39, 2.69], "H14–Hf(s)": [2.22], "C15–Hf(s)": [2.55], "C17–Hf(s)": [2.62], "C19–Hf(s)": [2.52]}, "own_bonds_Å": {"Hf1–C2": 2.5, "Hf1–C4": 2.46, "C2–C4": 1.43, "Hf1–C6": 2.46, "C4–C6": 1.42, "Hf1–C8": 2.47, "C6–C8": 1.43, "Hf1–C10": 2.51, "C2–C10": 1.42, "C8–C10": 1.42, "Hf1–C13": 2.87, "C12–C13": 1.46, "Hf1–H14": 2.32, "C13–H14": 1.15, "C13–C15": 1.44, "C15–C17": 1.42, "C12–C19": 1.44, "C17–C19": 1.42}, "bader_charge_e": -0.7, "bader_charges_e": {"Hf1": 1.33, "C2": -0.16, "C4": -0.16, "C6": -0.17, "C8": -0.16, "C10": -0.16, "C12": -0.87, "C13": -0.38, "C15": -0.14, "C17": -0.11, "C19": -0.14}, "work_function_eV": {"clean": 4.4, "with_it": 3.93}, "d_band_centre_of_the_bonded_atoms_when_clean_eV": 1.4, "largest_move_of_a_slab_atom_Å": 0.37, "wavenumbers_cm-1": "45i 26 33 61 83 108 111 178 193 271 275 276 287 299 352 580 588 592 619 770 771 777 786 786 808 825 828 838 864 871 874 924 994 997 1000 1042 1046 1049 1052 1090 1107 1146 1243 1265 1298 1345 1348 1378 1392 1412 1418 2362 3120 3123 3128 3135 3138 3142 3144 3153", "structure_Å": "Hf1 0.00 0.00 1.56; C2 -1.45 -1.07 3.30; H3 -2.18 -1.81 3.00; C4 -0.08 -1.32 3.64; H5 0.39 -2.30 3.66; C6 0.52 -0.08 3.96; H7 1.56 0.07 4.26; C8 -0.45 0.94 3.80; H9 -0.30 2.01 3.96; C10 -1.68 0.33 3.40; H11 -2.62 0.84 3.21; C12 2.64 1.24 1.48; C13 1.67 2.32 1.40; H14 0.54 2.24 1.24; C15 2.23 3.49 2.04; H16 1.72 4.44 2.18; C17 3.53 3.15 2.47; H18 4.22 3.83 2.96; C19 3.80 1.80 2.13; H20 4.73 1.27 2.31; Si(s) -1.44 -0.29 -0.80; Hf(s) 0.43 1.68 -0.91; Hf(s) 0.88 -1.83 -0.55; Si(s) 2.61 -0.05 0.11; Hf(s) 3.43 2.86 -0.13"}}, "notes": ["Whatever has over nine atoms other than H is in a wider cell than the rest. Each energy is taken against its own cell's clean slab."], "run_times": ["a search for a fragment's poses with the learned potential PET-MAD (116 atoms): 1,403 s on 16 vCPUs (Intel Xeon).", "a search for a step's saddles with the learned potential PET-MAD (116 atoms): 2,222 s on 16 vCPUs (AMD EPYC).", "rev-vdW-DF2 search for a saddle and its ends in our DFT code, with the learned potential PET-MAD choosing the steps, 2 runs (116 atoms): 1,405 to 8,980 s each on 16 vCPUs (AMD EPYC, Intel Xeon).", "rev-vdW-DF2 relaxation of a slab in our DFT code (96 atoms): 89 s on 16 vCPUs (AMD EPYC).", "rev-vdW-DF2 single point on a slab in our DFT code, with a search for lower electronic states, 3 runs (96 to 116 atoms): 130 to 1,312 s each on 16 vCPUs (AMD EPYC, Intel Xeon).", "r²SCAN+rVV10 single point on a slab in our DFT code, with a search for lower electronic states, 2 runs (96 to 116 atoms): 327 to 380 s each on 16 vCPUs (AMD EPYC, Intel Xeon).", "optB88-vdW single point on a slab in our DFT code, with a search for lower electronic states, 2 runs (96 to 116 atoms): 138 to 153 s each on 16 vCPUs (Intel Xeon).", "RPBE single point on a slab in our DFT code, with a search for lower electronic states, 2 runs (96 to 116 atoms): 66 to 148 s each on 16 vCPUs (AMD EPYC, Intel Xeon).", "searches for saddles and their ends with a learned potential, and not DFT (116 atoms): 30 s on one shared H100.", "rev-vdW-DF2 force constants of an adsorbate by finite differences in our DFT code, 4 runs (116 atoms): 1,673 to 3,338 s each on 16 vCPUs (Intel Xeon)."]}